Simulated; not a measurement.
{"formula": "Sc12Fe6Bi", "space_group": "Im-3", "property": "magnetic ground state among collinear orders", "method": {"name": "r²SCAN", "program": "dft", "known_error": "On metals of V to Ni other than oxides and halides in our tests, it told rightly whether a magnet has a net moment or is an antiferromagnet in 82 of 96, made strong magnets' net moments 14% too large on average, and gave moments to 13 of 22 that have no magnetic order. Its competing phases and elements may have used any of our builds. Put on one zero, their energies agreed within 0.13 meV per atom in nine of ten, but about one magnetic run in fifty ended in another state."}, "notes": ["The moments are spins alone, and a site's is that within a sphere whose radius is about 0.4 of its atom's shortest bond.", "The values with spin–orbit coupling rest on a further run, with no atom moved and the spins started along c. All the others leave it out.", "Moments that are too large can reverse the polarisation's sign, as they do in iron.", "r²SCAN puts the magnetic metals Cr, Fe and Co too low in energy beside many of their compounds, so one that has been made can seem unstable, most of all where that element is among its competing phases.", "In our tests r²SCAN made most magnetic metals' net moments too large, a few by over half. A weak moment can be several times too large, and even a large one may not be real."], "caution": "Some of these results are doubtful; see the notes after them.", "structure": {"cell": {"a": 9.131}, "sites": [["Sc", "24g", 0, 0.1986, 0.2959], ["Fe", "12e", 0.1159, 0, 0.5], ["Bi", "2a", 0, 0, 0]], "relaxed_in": "r²SCAN", "starting_structure": "a calculated one from the Alexandria database"}, "values": {"magnetic_order": "ferromagnetic", "kind_of_order_is_decided_in_this_method": true, "net_moment_μB_per_formula_unit": 7.04, "magnetisation_T": 0.22, "site_moments_μB": {"Sc": -0.2, "Fe": 1.98}, "spin_polarisation_at_fermi_level_percent": -26, "with_spin_orbit": {"sizes_of_spin_moments_μB": {"Sc": 0.2, "Fe": 1.97}, "net_spin_moment_μB_per_formula_unit": 7.06}, "without_it_on_the_same_k_points": {"sizes_of_spin_moments_μB": {"Sc": 0.2, "Fe": 1.98}, "net_spin_moment_μB_per_formula_unit": 7.08}, "list_of_orders": [{"order": "parallel spins", "energy_meV_per_magnetic_atom": 0}, {"order": "spins opposed in none of the Fe–Fe pairs at 2.12 Å, 1/3 at 3.66 Å and all at 6.91 Å", "energy_meV_per_magnetic_atom": 40}, {"order": "spins opposed in none of the Fe–Fe pairs at 2.12 Å, 2/3 at 3.66 Å and none at 6.91 Å", "energy_meV_per_magnetic_atom": 79}, {"order": "spins opposed in none of the Fe–Fe pairs at 2.12 Å, all at 3.66 Å and all at 6.91 Å", "energy_meV_per_magnetic_atom": 92}, {"order": "spins opposed in all of the Fe–Fe pairs at 2.12 Å, half at 3.66 Å and none at 6.91 Å", "energy_meV_per_magnetic_atom": 147}]}, "ground_state": {"method": "r²SCAN", "program": "dft", "energy_above_hull_meV_per_atom": 99}, "notes_on_the_results": {"notes": ["By their coarse meshes of k-points, the list's energies can be several meV off.", "The polarisation is averaged over about 0.1 eV, and is negative since it favours the minority spin.", "This is the lowest state found from 12 collinear starts. The list's distances and energies, per Fe, are from rougher runs with fewer k-points, on the structure relaxed from parallel spins. With the two compared states relaxed and with the full k-points, the best other state lies 38 meV per Fe higher. The list leaves out further states, from +149 up."]}}